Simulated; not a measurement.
{"material": "amorphous Ti₀.₇Sn₀.₃O₂ on 4H-SiC", "family": "amorphous insulators on GaN and silicon carbide", "design": {"channel": "4H-SiC", "host": "Ti", "guest": "Sn", "share": 0.3, "nitrogen": 0}, "what": "one periodic stack of amorphous Ti₀.₇Sn₀.₃O₂ and 4H-SiC(0001), with two interfaces", "formula": "Sn10Ti23C120H24O78Si120", "method": "Quenched from the melt with the learned potential PET-MAD, and partly relaxed in r²SCAN with the channel's inner planes held. The barriers use this stack's line-up, HSE06 edges for the channel, and dielectric-dependent PBE0 edges for the vibrating glass. The channel is two mirrored halves, whose backs are capped with hydrogen and face each other across a gap.", "check_against_measurements": {"summary": "Barriers for holes were compared with 18 photoemission values from three groups, mostly of simple oxides on GaN. A change of insulator within one group's values was 0.63 eV off, against 1.03 eV for predicting no change, but among the metal oxides alone it was hardly better than predicting no change. Barriers for electrons failed the same check (1.6 eV off, no better than no change), and oxynitrides, the interface's own dipole and the other properties are unchecked.", "properties": {"barrier for holes": {"bar": "missed, with an error in a change of 0.63 eV, where 0.5 was allowed and predicting no change gives 1.03", "least_change_taken_as_resolved": "0.65 eV"}}, "failed": {"barrier for electrons": "an error in a change of 1.63 eV, against a bar of 0.50 and 1.60 for predicting no change"}}, "known_limit": "Against 12 measured cases on GaN and SiC, ten of this method's conduction edges were within about 0.8 eV, as often high as low. MgO's was about 3 eV too low, and that of an oxide of Al and Ti 1.5 eV too high. So a change in the barrier for electrons between insulators was no better than predicting none.", "caveats": ["By our own rule, a cell is partly crystallised if its cations' strongest Bragg peak is over half a perfect crystal's. Glassy ones have 0.15 to 0.4 of it, and some lie between.", "The hybrid's gaps of these glasses can miss those of real films by about 2 eV either way. Silica's is 9.9 eV against a measured 8.9 (Afanas'ev and Stesmans, 2000), and MgO's barriers on GaN are 2.3 eV for holes and 0.1 for electrons, against a measured 1.2 and 2.8 (Supardan and colleagues, 2019)."], "quench_ps": 14.4, "partly_crystallised": false, "strongest_bragg_peak_of_the_cations": 0.409, "barriers_ev": {"electrons": -0.427, "holes": 2.066}, "r2scan_gap_at_one_k_point_ev": 1.53, "largest_force_left_ev_angstrom": 0.057, "structure_from_learned_potential": {"lattice_angstrom": [[9.228, 5.328, 0.0], [-9.228, 5.328, 0.0], [0.0, 0.0, 45.476]], "sites_fractional": [["Si", 0.9973, 0.5016, 0.6027], ["Si", 0.1687, 0.8373, 0.603], ["Si", 0.9987, 0.0004, 0.6029], ["Si", 0.1658, 0.3369, 0.6034], ["Si", 0.3354, 0.6698, 0.6018], ["Si", 0.334, 0.1676, 0.6026], ["Si", 0.495, 0.5004, 0.6044], ["Si", 0.6669, 0.8374, 0.6023], ["Si", 0.4998, 0.0027, 0.6017], ["Si", 0.6674, 0.3354, 0.6026], ["Si", 0.8327, 0.6664, 0.6028], ["Si", 0.8315, 0.1694, 0.6028], ["C", 0.1666, 0.6684, 0.5896], ["C", 0.3339, 0.0018, 0.588], ["C", 0.1665, 0.1686, 0.5896], ["C", 0.332, 0.502, 0.5885], ["C", 0.5006, 0.8363, 0.5882], ["C", 0.5003, 0.336, 0.5896], ["C", 0.665, 0.6681, 0.59], ["C", 0.8334, 0.003, 0.5887], ["C", 0.666, 0.1687, 0.5885], ["C", 0.832, 0.5009, 0.588], ["C", 1.0, 0.8341, 0.5892], ["C", 0.9984, 0.3349, 0.5892], ["Si", 0.1665, 0.6668, 0.5476], ["Si", 0.3333, 0.0003, 0.5471], ["Si", 0.1666, 0.1671, 0.5478], ["Si", 0.3331, 0.5001, 0.5474], ["Si", 0.5002, 0.8338, 0.547], ["Si", 0.5001, 0.334, 0.5478], ["Si", 0.6661, 0.6666, 0.5479], ["Si", 0.8334, 0.0006, 0.5474], ["Si", 0.6666, 0.1671, 0.5472], ["Si", 0.8329, 0.4999, 0.5472], ["Si", 0.0001, 0.8334, 0.5476], ["Si", 0.9996, 0.3335, 0.5476], ["C", 0.1667, 0.5, 0.5335], ["C", 0.3333, 0.8333, 0.5335], ["C", 0.1667, 1.0, 0.5335], ["C", 0.3333, 0.3333, 0.5335], ["C", 0.5, 0.6667, 0.5335], ["C", 0.5, 0.1667, 0.5335], ["C", 0.6667, 0.5, 0.5335], ["C", 0.8333, 0.8333, 0.5335], ["C", 0.6667, 1.0, 0.5335], ["C", 0.8333, 0.3333, 0.5335], ["C", 0.0, 0.6667, 0.5335], ["C", 0.0, 0.1667, 0.5335], ["Si", 0.1667, 0.5, 0.4919], ["Si", 0.3333, 0.8333, 0.4919], ["Si", 0.1667, 1.0, 0.4919], ["Si", 0.3333, 0.3333, 0.4919], ["Si", 0.5, 0.6667, 0.4919], ["Si", 0.5, 0.1667, 0.4919], ["Si", 0.6667, 0.5, 0.4919], ["Si", 0.8333, 0.8333, 0.4919], ["Si", 0.6667, 1.0, 0.4919], ["Si", 0.8333, 0.3333, 0.4919], ["Si", 0.0, 0.6667, 0.4919], ["Si", 0.0, 0.1667, 0.4919], ["C", 0.1667, 0.6667, 0.478], ["C", 0.3333, 0.0, 0.478], ["C", 0.1667, 0.1667, 0.478], ["C", 0.3333, 0.5, 0.478], ["C", 0.5, 0.8333, 0.478], ["C", 0.5, 0.3333, 0.478], ["C", 0.6667, 0.6667, 0.478], ["C", 0.8333, 0.0, 0.478], ["C", 0.6667, 0.1667, 0.478], ["C", 0.8333, 0.5, 0.478], ["C", 0.0, 0.8333, 0.478], ["C", 0.0, 0.3333, 0.478], ["Si", 0.1667, 0.6667, 0.4365], ["Si", 0.3333, 0.0, 0.4365], ["Si", 0.1667, 0.1667, 0.4365], ["Si", 0.3333, 0.5, 0.4365], ["Si", 0.5, 0.8333, 0.4365], ["Si", 0.5, 0.3333, 0.4365], ["Si", 0.6667, 0.6667, 0.4365], ["Si", 0.8333, 0.0, 0.4365], ["Si", 0.6667, 0.1667, 0.4365], ["Si", 0.8333, 0.5, 0.4365], ["Si", 0.0, 0.8333, 0.4365], ["Si", 0.0, 0.3333, 0.4365], ["C", 1.0, 0.5, 0.4228], ["C", 0.1667, 0.8333, 0.4228], ["C", 0.0, 0.0, 0.4228], ["C", 0.1667, 0.3333, 0.4228], ["C", 0.3333, 0.6667, 0.4228], ["C", 0.3333, 0.1667, 0.4228], ["C", 0.5, 0.5, 0.4228], ["C", 0.6667, 0.8333, 0.4228], ["C", 0.5, 1.0, 0.4228], ["C", 0.6667, 0.3333, 0.4228], ["C", 0.8333, 0.6667, 0.4228], ["C", 0.8333, 0.1667, 0.4228], ["Si", 1.0, 0.5, 0.3811], ["Si", 0.1667, 0.8333, 0.3811], ["Si", 0.0, 0.0, 0.3811], ["Si", 0.1667, 0.3333, 0.3811], ["Si", 0.3333, 0.6667, 0.3811], ["Si", 0.3333, 0.1667, 0.3811], ["Si", 0.5, 0.5, 0.3811], ["Si", 0.6667, 0.8333, 0.3811], ["Si", 0.5, 1.0, 0.3811], ["Si", 0.6667, 0.3333, 0.3811], ["Si", 0.8333, 0.6667, 0.3811], ["Si", 0.8333, 0.1667, 0.3811], ["C", 0.1667, 0.6667, 0.3673], ["C", 0.3333, 0.0, 0.3673], ["C", 0.1667, 0.1667, 0.3673], ["C", 0.3333, 0.5, 0.3673], ["C", 0.5, 0.8333, 0.3673], ["C", 0.5, 0.3333, 0.3673], ["C", 0.6667, 0.6667, 0.3673], ["C", 0.8333, 0.0, 0.3673], ["C", 0.6667, 0.1667, 0.3673], ["C", 0.8333, 0.5, 0.3673], ["C", 0.0, 0.8333, 0.3673], ["C", 0.0, 0.3333, 0.3673], ["H", 0.1667, 0.6667, 0.3437], ["H", 0.3333, 0.0, 0.3437], ["H", 0.1667, 0.1667, 0.3437], ["H", 0.3333, 0.5, 0.3437], ["H", 0.5, 0.8333, 0.3437], ["H", 0.5, 0.3333, 0.3437], ["H", 0.6667, 0.6667, 0.3437], ["H", 0.8333, 0.0, 0.3437], ["H", 0.6667, 0.1667, 0.3437], ["H", 0.8333, 0.5, 0.3437], ["H", 0.0, 0.8333, 0.3437], ["H", 0.0, 0.3333, 0.3437], ["Si", 0.9971, 0.5021, 0.0008], ["Si", 0.1687, 0.8383, 0.9989], ["Si", 0.9973, 0.004, 0.9994], ["Si", 0.1629, 0.3361, 0.0012], ["Si", 0.3341, 0.6699, 0.0005], ["Si", 0.3315, 0.1662, 0.9991], ["Si", 0.4961, 0.4997, 0.9997], ["Si", 0.6675, 0.838, 0.9992], ["Si", 0.4993, 0.0024, 0.0007], ["Si", 0.6656, 0.3368, 0.9997], ["Si", 0.8305, 0.6665, 0.999], ["Si", 0.8332, 0.1709, 0.0005], ["C", 0.1662, 0.6694, 0.0131], ["C", 0.3336, 0.0021, 0.0143], ["C", 0.1659, 0.1691, 0.0133], ["C", 0.3313, 0.5021, 0.0143], ["C", 0.5002, 0.8359, 0.0138], ["C", 0.4982, 0.3341, 0.0134], ["C", 0.6647, 0.669, 0.0129], ["C", 0.8314, 0.0031, 0.0141], ["C", 0.6657, 0.1695, 0.0137], ["C", 0.8312, 0.502, 0.0142], ["C", 0.9989, 0.8355, 0.0124], ["C", 0.9976, 0.3356, 0.0148], ["Si", 0.1667, 0.6674, 0.055], ["Si", 0.3334, 0.0004, 0.0553], ["Si", 0.1667, 0.1669, 0.055], ["Si", 0.3331, 0.5004, 0.0555], ["Si", 0.5002, 0.8337, 0.0554], ["Si", 0.4996, 0.3332, 0.055], ["Si", 0.6665, 0.6672, 0.0548], ["Si", 0.8329, 0.0003, 0.0553], ["Si", 0.6664, 0.1672, 0.0553], ["Si", 0.8327, 0.5004, 0.0554], ["Si", 0.9998, 0.8337, 0.0545], ["Si", 0.9994, 0.3335, 0.0558], ["C", 0.1667, 0.5, 0.0691], ["C", 0.3333, 0.8333, 0.0691], ["C", 0.1667, 1.0, 0.0691], ["C", 0.3333, 0.3333, 0.0691], ["C", 0.5, 0.6667, 0.0691], ["C", 0.5, 0.1667, 0.0691], ["C", 0.6667, 0.5, 0.0691], ["C", 0.8333, 0.8333, 0.0691], ["C", 0.6667, 1.0, 0.0691], ["C", 0.8333, 0.3333, 0.0691], ["C", 0.0, 0.6667, 0.0691], ["C", 0.0, 0.1667, 0.0691], ["Si", 0.1667, 0.5, 0.1107], ["Si", 0.3333, 0.8333, 0.1107], ["Si", 0.1667, 1.0, 0.1107], ["Si", 0.3333, 0.3333, 0.1107], ["Si", 0.5, 0.6667, 0.1107], ["Si", 0.5, 0.1667, 0.1107], ["Si", 0.6667, 0.5, 0.1107], ["Si", 0.8333, 0.8333, 0.1107], ["Si", 0.6667, 1.0, 0.1107], ["Si", 0.8333, 0.3333, 0.1107], ["Si", 0.0, 0.6667, 0.1107], ["Si", 0.0, 0.1667, 0.1107], ["C", 0.1667, 0.6667, 0.1246], ["C", 0.3333, 0.0, 0.1246], ["C", 0.1667, 0.1667, 0.1246], ["C", 0.3333, 0.5, 0.1246], ["C", 0.5, 0.8333, 0.1246], ["C", 0.5, 0.3333, 0.1246], ["C", 0.6667, 0.6667, 0.1246], ["C", 0.8333, 0.0, 0.1246], ["C", 0.6667, 0.1667, 0.1246], ["C", 0.8333, 0.5, 0.1246], ["C", 0.0, 0.8333, 0.1246], ["C", 0.0, 0.3333, 0.1246], ["Si", 0.1667, 0.6667, 0.1661], ["Si", 0.3333, 0.0, 0.1661], ["Si", 0.1667, 0.1667, 0.1661], ["Si", 0.3333, 0.5, 0.1661], ["Si", 0.5, 0.8333, 0.1661], ["Si", 0.5, 0.3333, 0.1661], ["Si", 0.6667, 0.6667, 0.1661], ["Si", 0.8333, 0.0, 0.1661], ["Si", 0.6667, 0.1667, 0.1661], ["Si", 0.8333, 0.5, 0.1661], ["Si", 0.0, 0.8333, 0.1661], ["Si", 0.0, 0.3333, 0.1661], ["C", 1.0, 0.5, 0.1798], ["C", 0.1667, 0.8333, 0.1798], ["C", 0.0, 0.0, 0.1798], ["C", 0.1667, 0.3333, 0.1798], ["C", 0.3333, 0.6667, 0.1798], ["C", 0.3333, 0.1667, 0.1798], ["C", 0.5, 0.5, 0.1798], ["C", 0.6667, 0.8333, 0.1798], ["C", 0.5, 1.0, 0.1798], ["C", 0.6667, 0.3333, 0.1798], ["C", 0.8333, 0.6667, 0.1798], ["C", 0.8333, 0.1667, 0.1798], ["Si", 1.0, 0.5, 0.2215], ["Si", 0.1667, 0.8333, 0.2215], ["Si", 0.0, 0.0, 0.2215], ["Si", 0.1667, 0.3333, 0.2215], ["Si", 0.3333, 0.6667, 0.2215], ["Si", 0.3333, 0.1667, 0.2215], ["Si", 0.5, 0.5, 0.2215], ["Si", 0.6667, 0.8333, 0.2215], ["Si", 0.5, 1.0, 0.2215], ["Si", 0.6667, 0.3333, 0.2215], ["Si", 0.8333, 0.6667, 0.2215], ["Si", 0.8333, 0.1667, 0.2215], ["C", 0.1667, 0.6667, 0.2353], ["C", 0.3333, 0.0, 0.2353], ["C", 0.1667, 0.1667, 0.2353], ["C", 0.3333, 0.5, 0.2353], ["C", 0.5, 0.8333, 0.2353], ["C", 0.5, 0.3333, 0.2353], ["C", 0.6667, 0.6667, 0.2353], ["C", 0.8333, 0.0, 0.2353], ["C", 0.6667, 0.1667, 0.2353], ["C", 0.8333, 0.5, 0.2353], ["C", 0.0, 0.8333, 0.2353], ["C", 0.0, 0.3333, 0.2353], ["H", 0.1667, 0.6667, 0.2589], ["H", 0.3333, 0.0, 0.2589], ["H", 0.1667, 0.1667, 0.2589], ["H", 0.3333, 0.5, 0.2589], ["H", 0.5, 0.8333, 0.2589], ["H", 0.5, 0.3333, 0.2589], ["H", 0.6667, 0.6667, 0.2589], ["H", 0.8333, 0.0, 0.2589], ["H", 0.6667, 0.1667, 0.2589], ["H", 0.8333, 0.5, 0.2589], ["H", 0.0, 0.8333, 0.2589], ["H", 0.0, 0.3333, 0.2589], ["O", 0.1922, 0.545, 0.6895], ["Ti", 0.9261, 0.413, 0.836], ["O", 0.531, 0.6421, 0.7411], ["Ti", 0.4018, 0.9676, 0.7226], ["O", 0.6751, 0.021, 0.6843], ["Ti", 0.4918, 0.8302, 0.6642], ["O", 0.5835, 0.679, 0.8597], ["O", 0.2208, 0.3937, 0.7954], ["O", 0.6782, 0.019, 0.9197], ["O", 0.1282, 0.192, 0.8589], ["O", 0.4956, 0.6766, 0.6844], ["O", 0.4827, 0.6516, 0.7961], ["Ti", 0.1911, 0.0425, 0.7729], ["O", 0.974, 0.6203, 0.6951], ["O", 0.3378, 0.1535, 0.6383], ["O", 0.4718, 0.6524, 0.9134], ["Ti", 0.498, 0.5156, 0.8837], ["Ti", 0.1612, 0.1588, 0.7062], ["O", 0.2811, 0.1589, 0.8033], ["O", 0.8657, 0.1922, 0.7406], ["O", 0.3506, 0.6735, 0.964], ["O", 0.4345, 0.3891, 0.7656], ["O", 0.981, 0.0134, 0.9641], ["O", 0.8849, 0.81, 0.8566], ["O", 0.1298, 0.8465, 0.8565], ["O", 0.9902, 0.1295, 0.6935], ["O", 0.8182, 0.3473, 0.9195], ["O", 0.7662, 0.9187, 0.7621], ["Sn", 0.9623, 0.7531, 0.8233], ["O", 0.355, 0.8627, 0.9134], ["O", 0.476, 0.493, 0.6397], ["O", 0.2986, 0.3396, 0.6969], ["O", 0.6589, 0.3501, 0.7431], ["O", 0.4644, 0.0933, 0.857], ["Sn", 0.3172, 0.4843, 0.6664], ["O", 0.681, 0.3346, 0.6389], ["O", 0.3129, 0.4906, 0.8528], ["O", 0.1531, 0.3503, 0.9653], ["O", 0.673, 0.8567, 0.9629], ["O", 0.7713, 0.8618, 0.7014], ["Sn", 0.8443, 0.0101, 0.6635], ["O", 0.1885, 0.8538, 0.9635], ["O", 0.8321, 0.6513, 0.6385], ["O", 0.6257, 0.4951, 0.9047], ["O", 0.984, 0.1989, 0.9152], ["O", 0.9824, 0.506, 0.6384], ["Ti", 0.3124, 0.0066, 0.6629], ["O", 0.2105, 0.0204, 0.6934], ["Ti", 0.7477, 0.0094, 0.7307], ["Ti", 0.7991, 0.5094, 0.724], ["Ti", 0.3573, 0.5074, 0.7673], ["O", 0.5041, 0.0031, 0.964], ["O", 0.498, 0.1486, 0.9189], ["Ti", 0.5663, 0.2682, 0.8419], ["O", 0.7643, 0.6486, 0.8044], ["O", 0.3225, 0.1478, 0.9636], ["O", 0.9144, 0.3066, 0.8034], ["Sn", 0.9965, 0.3609, 0.7647], ["O", 0.4935, 0.1279, 0.6895], ["O", 0.7514, 0.3608, 0.8531], ["O", 0.129, 0.1257, 0.7464], ["O", 0.9881, 0.4942, 0.965], ["Sn", 0.2734, 0.3071, 0.8291], ["O", 0.9409, 0.6668, 0.9056], ["O", 0.0277, 0.3842, 0.864], ["O", 0.8381, 0.1828, 0.9641], ["O", 0.0041, 0.593, 0.8225], ["O", 0.7771, 0.6552, 0.7401], ["Ti", 0.9916, 0.8379, 0.8894], ["O", 0.3885, 0.793, 0.8476], ["Ti", 0.8543, 0.5234, 0.6624], ["O", 0.1459, 0.4752, 0.9173], ["O", 0.9606, 0.5069, 0.7436], ["Ti", 0.6482, 0.6701, 0.7067], ["Sn", 0.7864, 0.5192, 0.9311], ["O", 0.8788, 0.9025, 0.9105], ["Ti", 0.5085, 0.269, 0.7675], ["O", 0.164, 0.3473, 0.6387], ["Sn", 0.5053, 0.8325, 0.9347], ["Ti", 0.4418, 0.6672, 0.8374], ["Ti", 0.1297, 0.6147, 0.7168], ["Sn", 0.3261, 0.4897, 0.9397], ["O", 0.8199, 0.1641, 0.6391], ["O", 0.3677, 0.0805, 0.7525], ["O", 0.1885, 0.9771, 0.9067], ["Ti", 0.6633, 0.1919, 0.6692], ["O", 0.3149, 0.3729, 0.9035], ["O", 0.4998, 0.002, 0.6383], ["O", 0.1937, 0.4957, 0.7472], ["O", 0.9869, 0.9933, 0.6385], ["O", 0.697, 0.5413, 0.6909], ["O", 0.4674, 0.3688, 0.8502], ["Sn", 0.322, 0.903, 0.8718], ["Ti", 0.8599, 0.0147, 0.935], ["O", 0.1857, 0.8558, 0.6387], ["O", 0.6654, 0.8546, 0.6387], ["Ti", 0.9869, 0.3604, 0.9382], ["O", 0.5588, 0.9751, 0.7369], ["O", 0.8214, 0.6559, 0.9635], ["Ti", 0.1214, 0.314, 0.8856], ["O", 0.5824, 0.2626, 0.802], ["O", 0.366, 0.8635, 0.6844], ["O", 0.2474, 0.793, 0.7337], ["O", 0.67, 0.3362, 0.9635], ["Sn", 0.6863, 0.7155, 0.7742], ["O", 0.3565, 0.682, 0.6381], ["Ti", 0.6515, 0.1731, 0.9356], ["O", 0.7839, 0.3495, 0.6895], ["O", 0.4803, 0.4887, 0.9644], ["O", 0.0597, 0.8748, 0.7882], ["Ti", 0.3036, 0.0036, 0.9369]]}, "structure_after_r2scan": {"lattice_angstrom": [[9.228, 5.328, 0.0], [-9.228, 5.328, 0.0], [0.0, 0.0, 45.476]], "sites_fractional": [["Si", 0.9992, 0.4995, 0.6025], ["Si", 0.1696, 0.8348, 0.6029], ["Si", 0.999, 0.9974, 0.6028], ["Si", 0.167, 0.3341, 0.6034], ["Si", 0.3365, 0.667, 0.6017], ["Si", 0.3346, 0.1647, 0.6028], ["Si", 0.4959, 0.4972, 0.6043], ["Si", 0.6679, 0.8346, 0.6022], ["Si", 0.5008, 0.0002, 0.6018], ["Si", 0.6688, 0.3329, 0.6027], ["Si", 0.834, 0.6639, 0.6029], ["Si", 0.8328, 0.1666, 0.603], ["C", 0.168, 0.6665, 0.5897], ["C", 0.3348, 0.9997, 0.5881], ["C", 0.1672, 0.1661, 0.5899], ["C", 0.333, 0.4995, 0.5886], ["C", 0.5016, 0.8342, 0.5884], ["C", 0.5013, 0.3333, 0.5899], ["C", 0.6661, 0.6655, 0.5903], ["C", 0.8341, 0.0006, 0.5888], ["C", 0.6672, 0.1665, 0.5888], ["C", 0.8332, 0.4987, 0.5882], ["C", 0.0008, 0.8317, 0.5893], ["C", 0.9995, 0.3326, 0.5895], ["Si", 0.1667, 0.6665, 0.5476], ["Si", 0.3335, 1.0, 0.5471], ["Si", 0.1668, 0.1666, 0.5478], ["Si", 0.3332, 0.4997, 0.5474], ["Si", 0.5003, 0.8335, 0.547], ["Si", 0.5003, 0.3334, 0.5478], ["Si", 0.6663, 0.6662, 0.5479], ["Si", 0.8335, 0.0003, 0.5473], ["Si", 0.6667, 0.1667, 0.5473], ["Si", 0.833, 0.4996, 0.5471], ["Si", 0.0002, 0.8329, 0.5476], ["Si", 0.9997, 0.333, 0.5476], ["C", 0.1667, 0.5, 0.5335], ["C", 0.3333, 0.8333, 0.5335], ["C", 0.1667, 1.0, 0.5335], ["C", 0.3333, 0.3333, 0.5335], ["C", 0.5, 0.6667, 0.5335], ["C", 0.5, 0.1667, 0.5335], ["C", 0.6667, 0.5, 0.5335], ["C", 0.8333, 0.8333, 0.5335], ["C", 0.6667, 1.0, 0.5335], ["C", 0.8333, 0.3333, 0.5335], ["C", 0.0, 0.6667, 0.5335], ["C", 0.0, 0.1667, 0.5335], ["Si", 0.1667, 0.5, 0.4919], ["Si", 0.3333, 0.8333, 0.4919], ["Si", 0.1667, 1.0, 0.4919], ["Si", 0.3333, 0.3333, 0.4919], ["Si", 0.5, 0.6667, 0.4919], ["Si", 0.5, 0.1667, 0.4919], ["Si", 0.6667, 0.5, 0.4919], ["Si", 0.8333, 0.8333, 0.4919], ["Si", 0.6667, 1.0, 0.4919], ["Si", 0.8333, 0.3333, 0.4919], ["Si", 0.0, 0.6667, 0.4919], ["Si", 0.0, 0.1667, 0.4919], ["C", 0.1667, 0.6667, 0.478], ["C", 0.3333, 0.0, 0.478], ["C", 0.1667, 0.1667, 0.478], ["C", 0.3333, 0.5, 0.478], ["C", 0.5, 0.8333, 0.478], ["C", 0.5, 0.3333, 0.478], ["C", 0.6667, 0.6667, 0.478], ["C", 0.8333, 0.0, 0.478], ["C", 0.6667, 0.1667, 0.478], ["C", 0.8333, 0.5, 0.478], ["C", 0.0, 0.8333, 0.478], ["C", 0.0, 0.3333, 0.478], ["Si", 0.1667, 0.6667, 0.4365], ["Si", 0.3333, 0.0, 0.4365], ["Si", 0.1667, 0.1667, 0.4365], ["Si", 0.3333, 0.5, 0.4365], ["Si", 0.5, 0.8333, 0.4365], ["Si", 0.5, 0.3333, 0.4365], ["Si", 0.6667, 0.6667, 0.4365], ["Si", 0.8333, 0.0, 0.4365], ["Si", 0.6667, 0.1667, 0.4365], ["Si", 0.8333, 0.5, 0.4365], ["Si", 0.0, 0.8333, 0.4365], ["Si", 0.0, 0.3333, 0.4365], ["C", 1.0, 0.5, 0.4228], ["C", 0.1667, 0.8333, 0.4228], ["C", 0.0, 0.0, 0.4228], ["C", 0.1667, 0.3333, 0.4228], ["C", 0.3333, 0.6667, 0.4228], ["C", 0.3333, 0.1667, 0.4228], ["C", 0.5, 0.5, 0.4228], ["C", 0.6667, 0.8333, 0.4228], ["C", 0.5, 1.0, 0.4228], ["C", 0.6667, 0.3333, 0.4228], ["C", 0.8333, 0.6667, 0.4228], ["C", 0.8333, 0.1667, 0.4228], ["Si", 1.0, 0.5, 0.3811], ["Si", 0.1667, 0.8333, 0.3811], ["Si", 0.0, 0.0, 0.3811], ["Si", 0.1667, 0.3333, 0.3811], ["Si", 0.3333, 0.6667, 0.3811], ["Si", 0.3333, 0.1667, 0.3811], ["Si", 0.5, 0.5, 0.3811], ["Si", 0.6667, 0.8333, 0.3811], ["Si", 0.5, 1.0, 0.3811], ["Si", 0.6667, 0.3333, 0.3811], ["Si", 0.8333, 0.6667, 0.3811], ["Si", 0.8333, 0.1667, 0.3811], ["C", 0.1667, 0.6667, 0.3673], ["C", 0.3333, 0.0, 0.3673], ["C", 0.1667, 0.1667, 0.3673], ["C", 0.3333, 0.5, 0.3673], ["C", 0.5, 0.8333, 0.3673], ["C", 0.5, 0.3333, 0.3673], ["C", 0.6667, 0.6667, 0.3673], ["C", 0.8333, 0.0, 0.3673], ["C", 0.6667, 0.1667, 0.3673], ["C", 0.8333, 0.5, 0.3673], ["C", 0.0, 0.8333, 0.3673], ["C", 0.0, 0.3333, 0.3673], ["H", 0.1667, 0.6667, 0.3437], ["H", 0.3333, 0.0, 0.3437], ["H", 0.1667, 0.1667, 0.3437], ["H", 0.3333, 0.5, 0.3437], ["H", 0.5, 0.8333, 0.3437], ["H", 0.5, 0.3333, 0.3437], ["H", 0.6667, 0.6667, 0.3437], ["H", 0.8333, 0.0, 0.3437], ["H", 0.6667, 0.1667, 0.3437], ["H", 0.8333, 0.5, 0.3437], ["H", 0.0, 0.8333, 0.3437], ["H", 0.0, 0.3333, 0.3437], ["Si", 0.9977, 0.5002, 0.0008], ["Si", 0.1688, 0.8356, 0.9991], ["Si", 0.9975, 0.0015, 0.9996], ["Si", 0.1636, 0.3341, 0.0011], ["Si", 0.335, 0.6672, 0.0003], ["Si", 0.3316, 0.1636, 0.999], ["Si", 0.4961, 0.4968, 0.9996], ["Si", 0.6682, 0.8355, 0.9995], ["Si", 0.4991, 0.9998, 0.0006], ["Si", 0.6658, 0.3342, 0.9998], ["Si", 0.8302, 0.6638, 0.999], ["Si", 0.8338, 0.1686, 0.0005], ["C", 0.167, 0.6673, 0.0129], ["C", 0.3337, 1.0, 0.0142], ["C", 0.1664, 0.1673, 0.0131], ["C", 0.3318, 0.4999, 0.0141], ["C", 0.5006, 0.8339, 0.0135], ["C", 0.4985, 0.3317, 0.0132], ["C", 0.6646, 0.6664, 0.0127], ["C", 0.8321, 0.001, 0.014], ["C", 0.6659, 0.1671, 0.0134], ["C", 0.8317, 0.4999, 0.014], ["C", 0.999, 0.8332, 0.0122], ["C", 0.9983, 0.3338, 0.0146], ["Si", 0.1668, 0.6669, 0.055], ["Si", 0.3334, 0.0001, 0.0553], ["Si", 0.1668, 0.1666, 0.055], ["Si", 0.3331, 0.5, 0.0555], ["Si", 0.5001, 0.8333, 0.0553], ["Si", 0.4996, 0.3328, 0.055], ["Si", 0.6663, 0.6667, 0.0548], ["Si", 0.8329, 1.0, 0.0554], ["Si", 0.6664, 0.1668, 0.0552], ["Si", 0.8327, 0.4999, 0.0553], ["Si", 0.9998, 0.8332, 0.0546], ["Si", 0.9995, 0.3332, 0.0557], ["C", 0.1667, 0.5, 0.0691], ["C", 0.3333, 0.8333, 0.0691], ["C", 0.1667, 1.0, 0.0691], ["C", 0.3333, 0.3333, 0.0691], ["C", 0.5, 0.6667, 0.0691], ["C", 0.5, 0.1667, 0.0691], ["C", 0.6667, 0.5, 0.0691], ["C", 0.8333, 0.8333, 0.0691], ["C", 0.6667, 1.0, 0.0691], ["C", 0.8333, 0.3333, 0.0691], ["C", 0.0, 0.6667, 0.0691], ["C", 0.0, 0.1667, 0.0691], ["Si", 0.1667, 0.5, 0.1107], ["Si", 0.3333, 0.8333, 0.1107], ["Si", 0.1667, 1.0, 0.1107], ["Si", 0.3333, 0.3333, 0.1107], ["Si", 0.5, 0.6667, 0.1107], ["Si", 0.5, 0.1667, 0.1107], ["Si", 0.6667, 0.5, 0.1107], ["Si", 0.8333, 0.8333, 0.1107], ["Si", 0.6667, 1.0, 0.1107], ["Si", 0.8333, 0.3333, 0.1107], ["Si", 0.0, 0.6667, 0.1107], ["Si", 0.0, 0.1667, 0.1107], ["C", 0.1667, 0.6667, 0.1246], ["C", 0.3333, 0.0, 0.1246], ["C", 0.1667, 0.1667, 0.1246], ["C", 0.3333, 0.5, 0.1246], ["C", 0.5, 0.8333, 0.1246], ["C", 0.5, 0.3333, 0.1246], ["C", 0.6667, 0.6667, 0.1246], ["C", 0.8333, 0.0, 0.1246], ["C", 0.6667, 0.1667, 0.1246], ["C", 0.8333, 0.5, 0.1246], ["C", 0.0, 0.8333, 0.1246], ["C", 0.0, 0.3333, 0.1246], ["Si", 0.1667, 0.6667, 0.1661], ["Si", 0.3333, 0.0, 0.1661], ["Si", 0.1667, 0.1667, 0.1661], ["Si", 0.3333, 0.5, 0.1661], ["Si", 0.5, 0.8333, 0.1661], ["Si", 0.5, 0.3333, 0.1661], ["Si", 0.6667, 0.6667, 0.1661], ["Si", 0.8333, 0.0, 0.1661], ["Si", 0.6667, 0.1667, 0.1661], ["Si", 0.8333, 0.5, 0.1661], ["Si", 0.0, 0.8333, 0.1661], ["Si", 0.0, 0.3333, 0.1661], ["C", 1.0, 0.5, 0.1798], ["C", 0.1667, 0.8333, 0.1798], ["C", 0.0, 0.0, 0.1798], ["C", 0.1667, 0.3333, 0.1798], ["C", 0.3333, 0.6667, 0.1798], ["C", 0.3333, 0.1667, 0.1798], ["C", 0.5, 0.5, 0.1798], ["C", 0.6667, 0.8333, 0.1798], ["C", 0.5, 1.0, 0.1798], ["C", 0.6667, 0.3333, 0.1798], ["C", 0.8333, 0.6667, 0.1798], ["C", 0.8333, 0.1667, 0.1798], ["Si", 1.0, 0.5, 0.2215], ["Si", 0.1667, 0.8333, 0.2215], ["Si", 0.0, 0.0, 0.2215], ["Si", 0.1667, 0.3333, 0.2215], ["Si", 0.3333, 0.6667, 0.2215], ["Si", 0.3333, 0.1667, 0.2215], ["Si", 0.5, 0.5, 0.2215], ["Si", 0.6667, 0.8333, 0.2215], ["Si", 0.5, 1.0, 0.2215], ["Si", 0.6667, 0.3333, 0.2215], ["Si", 0.8333, 0.6667, 0.2215], ["Si", 0.8333, 0.1667, 0.2215], ["C", 0.1667, 0.6667, 0.2353], ["C", 0.3333, 0.0, 0.2353], ["C", 0.1667, 0.1667, 0.2353], ["C", 0.3333, 0.5, 0.2353], ["C", 0.5, 0.8333, 0.2353], ["C", 0.5, 0.3333, 0.2353], ["C", 0.6667, 0.6667, 0.2353], ["C", 0.8333, 0.0, 0.2353], ["C", 0.6667, 0.1667, 0.2353], ["C", 0.8333, 0.5, 0.2353], ["C", 0.0, 0.8333, 0.2353], ["C", 0.0, 0.3333, 0.2353], ["H", 0.1667, 0.6667, 0.2589], ["H", 0.3333, 0.0, 0.2589], ["H", 0.1667, 0.1667, 0.2589], ["H", 0.3333, 0.5, 0.2589], ["H", 0.5, 0.8333, 0.2589], ["H", 0.5, 0.3333, 0.2589], ["H", 0.6667, 0.6667, 0.2589], ["H", 0.8333, 0.0, 0.2589], ["H", 0.6667, 0.1667, 0.2589], ["H", 0.8333, 0.5, 0.2589], ["H", 0.0, 0.8333, 0.2589], ["H", 0.0, 0.3333, 0.2589], ["O", 0.1988, 0.5372, 0.689], ["Ti", 0.9082, 0.3908, 0.8359], ["O", 0.5246, 0.6204, 0.7404], ["Ti", 0.3974, 0.9515, 0.7225], ["O", 0.6811, 0.0133, 0.6851], ["Ti", 0.4938, 0.8186, 0.6641], ["O", 0.5704, 0.6619, 0.8583], ["O", 0.196, 0.3631, 0.7919], ["O", 0.6806, 0.0126, 0.9198], ["O", 0.1224, 0.1815, 0.8587], ["O", 0.5006, 0.6664, 0.6845], ["O", 0.47, 0.6302, 0.7954], ["Ti", 0.1852, 0.0238, 0.7733], ["O", 0.9736, 0.6032, 0.6963], ["O", 0.3392, 0.1486, 0.6388], ["O", 0.4757, 0.6455, 0.9133], ["Ti", 0.4981, 0.5041, 0.8835], ["Ti", 0.1677, 0.1468, 0.7064], ["O", 0.2675, 0.1389, 0.8043], ["O", 0.874, 0.1693, 0.7427], ["O", 0.3534, 0.6686, 0.9636], ["O", 0.4346, 0.3744, 0.7687], ["O", 0.9834, 0.0106, 0.9641], ["O", 0.8756, 0.7848, 0.8576], ["O", 0.1221, 0.8284, 0.856], ["O", 0.002, 0.1221, 0.6923], ["O", 0.8196, 0.3411, 0.9195], ["O", 0.7528, 0.8909, 0.7624], ["Sn", 0.9563, 0.7345, 0.8237], ["O", 0.3593, 0.8533, 0.914], ["O", 0.4779, 0.4867, 0.6397], ["O", 0.3052, 0.3304, 0.6979], ["O", 0.654, 0.3266, 0.7426], ["O", 0.4517, 0.078, 0.8567], ["Sn", 0.3204, 0.4718, 0.6666], ["O", 0.6856, 0.3314, 0.6393], ["O", 0.2924, 0.477, 0.8495], ["O", 0.1544, 0.3475, 0.9649], ["O", 0.6759, 0.8537, 0.9628], ["O", 0.7761, 0.8516, 0.7019], ["Sn", 0.8475, 0.005, 0.6636], ["O", 0.1897, 0.8496, 0.9634], ["O", 0.8354, 0.6466, 0.6388], ["O", 0.6271, 0.4857, 0.9043], ["O", 0.9847, 0.1935, 0.9153], ["O", 0.9861, 0.5018, 0.6386], ["Ti", 0.318, 0.0002, 0.6621], ["O", 0.2208, 0.0105, 0.6948], ["Ti", 0.7439, 0.9918, 0.7314], ["Ti", 0.8005, 0.4849, 0.7239], ["Ti", 0.361, 0.4959, 0.7648], ["O", 0.5016, 0.9983, 0.9636], ["O", 0.4997, 0.1429, 0.9184], ["Ti", 0.5518, 0.2526, 0.8418], ["O", 0.7559, 0.629, 0.8055], ["O", 0.324, 0.1423, 0.9632], ["O", 0.8993, 0.2863, 0.8035], ["Sn", 0.0079, 0.3395, 0.7669], ["O", 0.4991, 0.1185, 0.69], ["O", 0.7357, 0.3436, 0.8537], ["O", 0.129, 0.1107, 0.7466], ["O", 0.9888, 0.4909, 0.9647], ["Sn", 0.2595, 0.2936, 0.8274], ["O", 0.9401, 0.6567, 0.9071], ["O", 0.0103, 0.364, 0.8645], ["O", 0.8399, 0.179, 0.9639], ["O", 0.9927, 0.5713, 0.8224], ["O", 0.7697, 0.6306, 0.7402], ["Ti", 0.9885, 0.8248, 0.8899], ["O", 0.3793, 0.7811, 0.8489], ["Ti", 0.8556, 0.5157, 0.6618], ["O", 0.1482, 0.4696, 0.9165], ["O", 0.9575, 0.4775, 0.744], ["Ti", 0.6546, 0.658, 0.7062], ["Sn", 0.7838, 0.5097, 0.9323], ["O", 0.8849, 0.8995, 0.9105], ["Ti", 0.5065, 0.2508, 0.7675], ["O", 0.1663, 0.3413, 0.639], ["Sn", 0.5087, 0.8249, 0.9349], ["Ti", 0.4286, 0.6544, 0.8366], ["Ti", 0.1279, 0.5944, 0.7171], ["Sn", 0.3277, 0.4837, 0.9392], ["O", 0.8205, 0.1578, 0.6395], ["O", 0.3637, 0.0631, 0.7537], ["O", 0.1953, 0.9602, 0.9051], ["Ti", 0.6651, 0.1826, 0.669], ["O", 0.3158, 0.3683, 0.9024], ["O", 0.501, 0.9987, 0.6387], ["O", 0.196, 0.4814, 0.7458], ["O", 0.9857, 0.9854, 0.6384], ["O", 0.702, 0.5311, 0.6904], ["O", 0.4551, 0.357, 0.8491], ["Sn", 0.3121, 0.891, 0.8734], ["Ti", 0.8626, 0.01, 0.9353], ["O", 0.1883, 0.8509, 0.6387], ["O", 0.6671, 0.8502, 0.6389], ["Ti", 0.9896, 0.3573, 0.9385], ["O", 0.5565, 0.9615, 0.737], ["O", 0.8195, 0.6511, 0.9634], ["Ti", 0.1158, 0.3056, 0.8851], ["O", 0.5746, 0.2408, 0.8023], ["O", 0.3698, 0.854, 0.6844], ["O", 0.2459, 0.7751, 0.7334], ["O", 0.6703, 0.3314, 0.9632], ["Sn", 0.6804, 0.6894, 0.774], ["O", 0.3599, 0.6775, 0.6381], ["Ti", 0.6534, 0.1667, 0.9352], ["O", 0.785, 0.3391, 0.6901], ["O", 0.4799, 0.4823, 0.964], ["O", 0.0499, 0.8551, 0.7882], ["Ti", 0.3089, 0.9973, 0.9378]]}, "definitions": "The barrier for holes is the channel's valence edge less the insulator's, and that for electrons is the insulator's conduction edge less the channel's. By our own rule, the glass's valence edge passes over one filled level for every 20 anions, which in oxides usually puts it 0.2 to 0.7 eV under the highest, and with nitrogen can put it further. Its conduction edge passes over up to as many empty levels that are spread over fewer than ten atoms.", "run_times": ["r²SCAN and HSE06 on the channel's crystal (8 atoms): 8 s on 16 vCPUs (Intel Xeon).", "melt, quench and vibrations of the glass with PET-MAD, 6 runs (108 atoms): 1,646 to 2,138 s each on 4 vCPUs (AMD EPYC).", "r²SCAN relaxation of the glass in the DFT code, 6 runs (108 atoms): 131 to 361 s each on 16 vCPUs (AMD EPYC).", "levels of the glass in the DFT code, once with HSE06 and twice with dielectric-dependent PBE0, 6 runs (108 atoms): 408 to 1,243 s each on 16 vCPUs (AMD EPYC, Intel Xeon).", "melt and quench of the insulator on the channel with PET-MAD, 10 runs (279 atoms): 674 to 2,128 s each on 16 vCPUs (AMD EPYC, Intel Xeon).", "r²SCAN relaxation of the stack in the DFT code, 10 runs (375 atoms): 202 to 1,259 s each on 16 vCPUs (AMD EPYC, Intel Xeon)."]}